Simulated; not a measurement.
{"formula": "In8As7P", "space_group": "F-43m", "property": "vacancy", "of": {"defect": "In vacancy", "site": ["In", "16e", 0.1251, 0.1251, 0.1251], "ends_as": "As on In's site beside a vacancy of As", "charge": 0}, "method": {"name": "r²SCAN+rVV10 supercell, relaxed in a fixed cell", "program": "dft", "known_error": "In 25 pure metals the vacancy's energy was 0.3 eV from the measured one on average and up to 1.1 eV off, and five vacancies other than O's in compounds with a gap were 0.2 to 1.1 eV too low; no alloy or metallic compound was checked, and of magnetic compounds only two oxides, whose O vacancies were 0.3 and 0.9 eV too high."}, "notes": ["It is in a supercell of 64 atoms that repeats every 12.1 Å.", "In the compound the chemical potential of In is at most its element's, and wherever it is lower, the vacancy costs less by as much.", "This functional tends to spread electrons that may really be localised, with a distortion and a deep level, and no starting structure was made to localise a single one.", "Only the neutral defect was calculated, though in a crystal with a gap a charged one may cost less.", "An element's sites are numbered in the order in which the structure lists them."], "caution": "Some of these results are doubtful; see the notes after them.", "structure": {"cell": {"a": 12.114}, "sites": [["In", "16e", 0.1251, 0.1251, 0.1251], ["In", "16e", 0.6228, 0.6228, 0.6228], ["As", "4a", 0, 0, 0], ["As", "24g", 0.5004, 0.25, 0.25], ["P", "4b", 0.5, 0.5, 0.5]], "relaxed_in": "r²SCAN+rVV10", "starting_structure": "an ordered model of a disordered alloy, made by putting other elements into a structure from the Materials Project or the Crystallography Open Database and relaxing it with the learned potential PET-OMat"}, "values": {"formation_energy_with_its_atom_put_in_its_element_eV": 3.17, "the_same_with_no_atom_moved_eV": 4.19, "element_as": "fcc In (space group Fm-3m)", "change_of_net_moment_muB": 0.8}, "ground_state": {"method": "r²SCAN+rVV10", "program": "dft", "energy_above_hull_meV_per_atom": 2, "magnetic_order": "none"}, "notes_on_the_results": {"notes": ["Of the sites that DFT relaxed, the cheapest is In1.", "Relaxing moves the nearest atoms: 4 As by 0.15 to 2.53 Å inwards. One As atom moves into the empty site and leaves its own, so the defect is an antisite beside a vacancy of As. The distances that shorten by 0.4 Å or more, to under 3.6 Å, are 3 As–As from 4.28 to 2.51 Å and 3 In–In from 4.29 to 3.44 Å.", "The crystal's gap in r²SCAN+rVV10 is 0.23 eV, and the vacancy leaves 1.0 electrons in the conduction band or near it. Electrons or holes crowd the band of so small a cell, and an estimate of that, 0.42 eV, has been taken off the energy. Even so, the vacancy's energy can lie 0.5 eV from a lone one's.", "A learned potential (PET-OMat) gave DFT its first guesses, and found no other low minimum by pushing the atoms around this vacancy. Eight further starting structures for DFT had a new bond between two of the vacancy's anions, or one anion moved into the empty site. One of the second kind gave the lowest form. Such a search can miss a still lower form. Also relaxed: In2 from a starting structure with an anion in the empty site, 0.16 eV higher (its largest move is As's 2.57 Å, its shortest new contact is As–P at 2.41 Å and its highest filled level lies about 0.6 eV above the valence band); In2 from a starting structure with an anion in the empty site, 0.45 eV higher (its largest move is P's 2.67 Å, its shortest new contact is As–P at 2.39 Å and its highest filled level lies about 0.6 eV above the valence band); In1 from its first guess, 0.52 eV higher (its largest move is As's 0.38 Å); In2 from its first guess, 0.74 eV higher; In2 from a starting structure with bonded anions, 1.17 eV higher. Part of that comparison is only on the relaxation's coarser k-points.", "The remaining notes are on the crystal's structure and ground state.", "In r²SCAN+rVV10, a gap as narrow as this crystal's is often half the real one, or less."]}, "run_times": {"this_property": ["The learned potential PET-OMat, relaxations of a supercell with a vacancy (63 atoms, 2 defect positions): 29 s on 16 vCPUs (Intel Xeon).", "r²SCAN+rVV10 relaxation in a fixed cell, 17 runs (2×2×2 k-mesh): from 39 s (63 atoms, 5 steps) to 8.3 min (63 atoms, spin-polarised, 10 steps) on 16 vCPUs, summing to 48 min.", "r²SCAN+rVV10 single point, 24 runs (63 atoms): from 22 s (2×2×2 k-mesh) to 10 min (3×3×3 k-mesh) on 16 vCPUs, summing to 72 min.", "r²SCAN+rVV10 single point, 6 runs: from 19 s (16 atoms, 32 k-points) to 6.9 min (63 atoms, 2×2×2 k-mesh, spin-polarised) on 4 vCPUs, summing to 19 min.", "r²SCAN+rVV10 single point, 4 runs (63 atoms, 2×2×2 k-mesh, spin-polarised): 5 to 6 s each on one H100 GPU, summing to 22 s.", "Together these used 33 vCPU-hours and 22 s of an H100.", "Its runs, timed or not, include those on the perfect crystal, but not any shared ones behind its element's energy."]}}